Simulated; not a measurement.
{"formula": "Cu2C4N2H4SI2", "space_group": "P-1", "property": "spin–orbit splittings at the band edges", "method": {"name": "r²SCAN with spin–orbit coupling", "program": "dft", "known_error": "In our tests on 11 semiconductors with no atom heavier than tellurium, r²SCAN's split-off energies were typically 5% under the measured ones (in Carrier and Wei, arXiv:cond-mat/0403409), while its gaps are usually too narrow, and its spin splittings have had only one test against measurement (Sakano et al., arXiv:1205.3005)."}, "notes": ["The bands, and so the gap, were made self-consistent with spin–orbit coupling, with no atom moved.", "The crystal has an inversion, which with time reversal keeps every level twofold, so no band's spins are split.", "The remaining notes are on the crystal's structure and ground state.", "r²SCAN binds monovalent Cu in halides too weakly against divalent Cu and the metal, by 0.3 to 0.5 eV for each Cu atom in our tests against measurement. So it makes the real CuCl, CuBr and CuI unstable, and halides with less Cu too stable.", "r²SCAN+rVV10 puts Cu's and Ag's filled d levels too high, so such a compound's gap is typically 0.6 to 1.1 eV too narrow, and can close."], "values": {"r²SCAN_gap_without_the_coupling_eV": 1.06, "r²SCAN_gap_with_the_coupling_eV": 1.01, "valence_top_at": "Γ", "conduction_bottom_at": "Γ", "valence_spin_splitting_meV": 0, "valence_spin_splitting_coefficient_α_eV_Å": 0, "conduction_spin_splitting_meV": 0, "conduction_spin_splitting_coefficient_α_eV_Å": 0}, "structure": {"cell": {"a": 7.259, "b": 7.898, "c": 8.647, "alpha": 98.1, "beta": 100.81, "gamma": 109.97}, "sites": [["Cu", "2i", 0.0922, 0.2268, 0.0476], ["Cu", "2i", 0.1578, 0.581, 0.1144], ["C", "2i", 0.295, 1.0006, 0.5833], ["C", "2i", 0.3035, 0.8405, 0.622], ["C", "2i", 0.3913, 0.9838, 0.1731], ["C", "2i", 0.4558, 0.1644, 0.6648], ["N", "2i", 0.3887, 0.8258, 0.2181], ["N", "2i", 0.4605, 0.8527, 0.739], ["H", "2i", 0.1724, 0.9996, 0.4898], ["H", "2i", 0.1936, 0.7029, 0.5642], ["H", "2i", 0.464, 0.2941, 0.6327], ["H", "2i", 0.4677, 0.7347, 0.7701], ["S", "2i", 0.2253, 0.9897, 0.009], ["I", "2i", 0.1955, 0.4199, 0.8371], ["I", "2i", 0.2172, 0.3778, 0.3492]], "relaxed_in": "r²SCAN+rVV10", "starting_structure": "a measured one from the Crystallography Open Database"}, "ground_state": {"method": "r²SCAN+rVV10", "program": "dft", "energy_above_hull_meV_per_atom": 192, "magnetic_order": "none"}, "notes_on_the_results": {"notes": ["Without the coupling, neither edge is a threefold level that lies clear of the other bands, so no split-off energy is given."]}, "run_times": {"this_property": ["r²SCAN single point, 2 runs (30 atoms): 13 s (36 k-points) and 26 s (96 k-points) on 16 vCPUs (AMD EPYC).", "r²SCAN single point with band energies, 2 runs (30 atoms, 36 k-points): 17 s (bands at 22 k-points) and 24 s (bands at 116 k-points) on 16 vCPUs (AMD EPYC).", "r²SCAN+SOC single point with band energies (30 atoms, 36 k-points, with a search for the band edges over many further k-points): 34 s on 16 vCPUs (AMD EPYC).", "Together these used 30 vCPU-minutes."]}}